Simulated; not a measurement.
{"formula": "SrRuO3", "space_group": "P6_3mc", "property": "relaxed structure and formation energy", "method": {"name": "r²SCAN", "program": "dft", "known_error": "On oxides and halides in our tests, it missed measured formation enthalpies by 0.07 eV per atom and volumes by 1% on average. Its competing phases and elements may have used one too. Put on one zero, their energies agreed within 0.13 meV per atom in nine of ten, but about one magnetic run in fifty ended in another state."}, "notes": ["A learned potential took the relaxation's first steps, and DFT finished it. No distortion of lower symmetry was looked for, except any that an order of spins or orbitals brings, so the crystal may be unstable against one.", "The hull is built from a list of measured and predicted phases of these elements, in the same method. Most of those were relaxed by a learned potential and then loosely by DFT, which in a few left the potential's cell as it was.", "In our tests the cohesive energies of 22 transition metals missed by 0.4 eV per atom on average, and a compound carries its elements' errors in proportion.", "The formation energy is relative to fcc Sr (ferromagnetic in r²SCAN, unlike the real metal; the moments lower it by about 8 meV per atom), hcp Ru and O₂ molecules.", "Its gap is called direct or indirect in the zone of the magnetic cell, which is twice as large as the crystal's primitive cell and folds its bands.", "The calculation leaves out spin–orbit coupling, which is strong on Ru, and can change or remove the moments, and with them the order and any gap.", "r²SCAN can choose the wrong magnetic order, or give one to a crystal that really has none."], "caution": "Some of these results are doubtful; see the notes after them.", "values": {"formation_energy_eV_per_atom": -1.957, "energy_above_hull_meV_per_atom": 95, "cohesive_energy_eV_per_atom": 5.28, "band_gap_eV": 0.18, "gap_is_direct": false, "least_direct_gap_eV": 0.29, "density_g_per_cm3": 5.74, "volume_Å3_per_atom": 13.7, "magnetic_order": "antiferromagnetic", "kind_of_order_is_decided_in_this_method": true, "net_moment_μB_per_formula_unit": 0.0, "dimensions_of_bonding": 3, "is_polar": true, "nearest_neighbours_Å": {"Ru–O": 1.98, "Sr–O": 2.57}, "neighbours": {"Sr": "9 O (3 at 2.57 and 6 at 2.85 Å)", "Ru": "6 O (3 at 1.98 and 3 at 2.00 Å) [RuO₆ octahedron, angles 83 to 97°]", "O": "2 Ru at 1.98 and 2.00 Å (80° apart) and 3 Sr (1 at 2.57 and 2 at 2.85 Å)"}, "shortest_distances_of_other_pairs_Å": {"Ru–Ru": 2.56, "Sr–Ru": 3.28}, "lowest_mixture_of_other_formulas": [{"formula": "Sr4Ru3O10", "space_group": "Cmce", "share_of_atoms": 0.85, "formation_energy_eV_per_atom": -2.18, "structure_is_from": "the Materials Project"}, {"formula": "RuO2", "space_group": "P4_2/mnm", "share_of_atoms": 0.15, "formation_energy_eV_per_atom": -1.193, "structure_is_from": "the Materials Project"}], "energy_above_that_mixture_meV_per_atom": 75}, "measured": ["Measured on SrRuO3 (Pnma): band gap 0 eV (a metal, no gap).", "Measured on SrRuO3 (orthorhombic, Pnma): density 6.484 g/cm³.", "Measured on SrRuO3 (orthorhombic perovskite, Pnma): density 6518 kg/m³.", "Measured on SrRuO3 (orthorhombic distorted perovskite (GdFeO3 type), Pnma): saturation moment per atom 0.28 μB (high-field magnetization).", "Measured on SrRuO3 (orthorhombic perovskite, Pnma): saturation moment per atom 0.28 μB.", "Measured on SrRuO3 (orthorhombic): saturation moment per atom 0.28 μB (low temperature).", "Measured on SrRuO3 (Pnma): volume 12.08 Å³/atom (diffraction)."], "structure": {"cell": {"a": 5.564, "c": 5.112}, "sites": [["Sr", "2b", "1/3", "2/3", 0], ["Ru", "2a", 0, 0, 0.1319], ["O", "6c", 0.1584, 0.8416, 0.3783]], "relaxed_in": "r²SCAN", "before_relaxation": {"source": "a calculated one from the Alexandria database", "space_group": "P6_3mc", "cell": {"a": 5.645, "c": 5.174}, "sites": [["Sr", "2b", "1/3", "2/3", 0], ["Ru", "2a", 0, 0, 0.1165], ["O", "6c", 0.1584, 0.8416, 0.3626]]}}, "notes_on_the_results": {"notes": ["In a separate calculation of its elastic constants at 0 K, a strain lowered the structure's energy, so it came out mechanically unstable. These values are for it undistorted.", "The crystal lies 95 meV per atom above another structure of this formula, one from the Materials Project in space group Pnma. That structure has a formation energy of −2.052 eV per atom and 12.1 Å³ per atom, and is listed with 20 atoms in its primitive cell. On its own mesh of k-points, that structure's gap is zero in r²SCAN (a full calculation may find another magnetic order, and a gap that differs by about 1 eV). The Materials Project or the COD lists a sample in that space group.", "The pattern of the opposed spins is in doubt, since the order that was lowest in rougher runs seems to lack a change of structure by which the ground state gained.", "In its magnetic order, a distortion shifts atoms by up to 0.07 Å, which is averaged out in the structure that is given.", "Without a U, the gap in r²SCAN of a compound with moments on an open d shell can be several times too narrow."]}, "run_times": {"relaxation_and_ground_state": ["The learned potential PET-MAD, first guess at the structure, which DFT may not use (10 atoms): 13 s on 4 vCPUs (Intel Xeon).", "r²SCAN single point, 5 runs (10 atoms): from 8 s (252 k-points, light settings) to 33 s (810 k-points, spin-polarised) on 4 vCPUs (AMD EPYC), summing to 80 s.", "r²SCAN single point, 10 runs (spin-polarised): from 7 s (20 atoms, 144 k-points, light settings) to 47 s (20 atoms, 500 k-points) on 16 vCPUs (AMD EPYC), summing to 2.8 min.", "r²SCAN relaxation, 5 runs (spin-polarised): from 11 s (10 atoms, 392 k-points, 5 steps) to 44 s (20 atoms, 500 k-points, 5 steps) on 16 vCPUs (AMD EPYC), summing to 2.7 min.", "r²SCAN single point (10 atoms, 252 k-points, spin-polarised, light settings): 36 s on 4 vCPUs (AMD EPYC).", "r²SCAN single point (20 atoms, 144 k-points, spin-polarised, light settings): 26 s on 16 vCPUs (AMD EPYC).", "r²SCAN single point with band energies, 3 runs (20 atoms, 500 k-points, spin-polarised): from 32 s (bands at 21 k-points) to 40 s (bands at 69 k-points) on 16 vCPUs (AMD EPYC), summing to 1.8 min.", "Together these used 2.2 vCPU-hours."]}}